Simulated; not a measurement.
{"property": "energy of a planar fault", "host": "ZnTe", "host_structure": "zinc-blende", "fault": "intrinsic stacking fault on (1 1 1)", "condition": "2×10²⁰ free electrons per cm³", "series": ["The intrinsic stacking fault on (1 1 1) in zinc-blende ZnTe, by free carriers"], "definition": "The energy is the excess over the perfect crystal, for each unit of the fault's area. The carriers have a uniform background of opposite charge in place of dopants, in the neutral crystal's lattice. The smearing weakens their binding, and a deep level can draw only on the carriers of this short cell.", "method": "r²SCAN, with plane waves and PAW, in a periodic cell of 28 atoms with no vacuum, and one fault in its 49 Å. The stacking defines the structure, so none was searched for. The atoms and the cell relaxed along the normal, keeping the threefold symmetry. The plane waves faded out smoothly about a cutoff of 360 eV, with Gaussian smearing of 0.1 eV, and energies are taken to zero width. It was relaxed on 12×12×1 k-points, and its energy is on 23×23×2. The DFT code's search for lower electronic states ran on each final structure, and included magnetic ones. HSE06, PBEsol and LDA repeated it as single points on r²SCAN's structures, at 300, 300 and 300 eV. The structures were scaled by 0.992 for PBEsol and 0.981 for LDA, which brings the pure host to that functional's own volume. HSE06 took the coarser mesh, and its energies add r²SCAN's change from that to the finer one. There is no spin–orbit coupling, and no vibration or temperature. Neighbours are listed out to 3.23 Å, or to 1.22 times the nearest one's distance if that is more.", "known_errors": "Against measured intrinsic, I2 and single Shockley faults in 20 semiconductors, the median error was 10% (6 mJ/m²) in r²SCAN, 11% in HSE06, 18% in PBEsol and 29% in LDA. r²SCAN missed by a factor of 1.7 to 4.6 in ZnO, where it was low, and in GaN, InN, BeO, ZnS and ZnSe, where it was high. Other stackings' energies weren't checked. Cells half as long again moved 14 faults' energies by 1.2 mJ/m² (0.5%) on average, and at most by 9 (2.5%). The effect of strain or of carriers hasn't been checked against measurements.", "fault_energy_mJ_per_m2": {"r2SCAN": 23.0, "HSE06": 19.0, "PBEsol": 22.2, "LDA": 24.5}, "agreement": "The methods agree on the sign. They span 5.5, or 25% of their mean size.", "at_the_fault_r2SCAN": {"energy_for_each_cell_of_the_plane_meV": 23.2, "area_of_that_cell_ang2": 16.19, "on_the_coarser_mesh_mJ_per_m2": 23.1, "expansion_along_the_normal_ang": 0.021, "layers_by_cubic_or_hexagonal_stacking": "cccccchhcccccc", "nearest_inequivalent_atoms": [{"element": "Te", "height_ang": -3.98, "stacking": "cubic", "neighbours_ang": "4 Zn at 2.648", "bader_charge_e": -0.61}, {"element": "Zn", "height_ang": -3.1, "stacking": "hexagonal", "neighbours_ang": "3 Te at 2.649, 1 Te at 2.656", "bader_charge_e": 0.6}, {"element": "Te", "height_ang": -0.44, "stacking": "hexagonal", "neighbours_ang": "3 Zn at 2.650, 1 Zn at 2.656", "bader_charge_e": -0.62}, {"element": "Zn", "height_ang": 0.45, "stacking": "hexagonal", "neighbours_ang": "4 Te at 2.651", "bader_charge_e": 0.6}, {"element": "Te", "height_ang": 3.1, "stacking": "hexagonal", "neighbours_ang": "3 Zn at 2.649, 1 Zn at 2.654", "bader_charge_e": -0.61}, {"element": "Zn", "height_ang": 3.98, "stacking": "cubic", "neighbours_ang": "4 Te at 2.648", "bader_charge_e": 0.6}]}, "perfect_crystal_r2SCAN": {"space_group": "F-43m (216)", "unstrained_cell_to_which_the_indices_refer": {"a_ang": 6.114, "b_ang": 6.114, "c_ang": 6.114, "alpha": 90.0, "beta": 90.0, "gamma": 90.0}, "bulk_modulus_at_fixed_shape_and_sites_GPa": 50, "unstrained_gap_eV": 1.8, "atoms": [{"element": "Te", "neighbours_ang": "4 Zn at 2.648", "bader_charge_e": -0.61}, {"element": "Zn", "neighbours_ang": "4 Te at 2.648", "bader_charge_e": 0.6}]}, "structure_r2SCAN": {"space_group": "P3m1 (156)", "cell_ang": [[4.323, 0.0, 0.0], [2.162, 3.744, 0.0], [0.0, 0.0, 49.442]], "atoms_ang": ["Zn 0.000 0.000 -0.011", "Te 0.000 0.000 2.637", "Zn 4.323 2.496 3.519", "Te 4.323 2.496 6.167", "Zn 2.162 1.248 7.049", "Te 2.162 1.248 9.697", "Zn 0.000 0.000 10.579", "Te 0.000 0.000 13.227", "Zn 4.323 2.496 14.109", "Te 4.323 2.496 16.756", "Zn 2.162 1.248 17.638", "Te 2.162 1.248 20.285", "Zn 0.000 0.000 21.171", "Te 0.000 0.000 23.826", "Zn 2.162 1.248 24.715", "Te 2.162 1.248 27.369", "Zn 0.000 0.000 28.255", "Te 0.000 0.000 30.900", "Zn 4.323 2.496 31.783", "Te 4.323 2.496 34.429", "Zn 2.162 1.248 35.312", "Te 2.162 1.248 37.959", "Zn 0.000 0.000 38.842", "Te 0.000 0.000 41.489", "Zn 4.323 2.496 42.371", "Te 4.323 2.496 45.019", "Zn 2.162 1.248 45.901", "Te 2.162 1.248 48.549"]}, "run_times": ["r²SCAN relaxation of the perfect crystal, in the DFT code (2 atoms): 9 s on 8 vCPUs (AMD EPYC).", "r²SCAN relaxation of a fault, with single points of it and of the perfect crystal, in the DFT code (28 atoms): 355 s on 16 vCPUs (AMD EPYC).", "HSE06 single points on r²SCAN's structures, in the DFT code (28 atoms): 1,386 s on 16 vCPUs (AMD EPYC 9755).", "PBEsol search for the perfect crystal's volume, in the DFT code (2 atoms): 5 s on 8 vCPUs (AMD EPYC).", "PBEsol single points on r²SCAN's structures, in the DFT code (28 atoms): 388 s on 16 vCPUs (AMD EPYC 9755).", "LDA search for the perfect crystal's volume, in the DFT code (2 atoms): 3 s on 8 vCPUs (AMD EPYC).", "LDA single points on r²SCAN's structures, in the DFT code (28 atoms): 276 s on 16 vCPUs (Intel Xeon)."]}